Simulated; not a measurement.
{"material": "amorphous Nb₀.₈Al₀.₂O₂.₃ on GaN", "family": "amorphous insulators on GaN and silicon carbide", "design": {"channel": "GaN", "host": "Nb", "guest": "Al", "share": 0.2, "nitrogen": 0}, "what": "one periodic stack of amorphous Nb₀.₈Al₀.₂O₂.₃ and GaN(0001), with two interfaces", "formula": "Al6Ga120Nb24H18N120O78", "method": "Quenched from the melt with the learned potential PET-MAD, and partly relaxed in r²SCAN with the channel's inner planes held. The barriers use this stack's line-up, HSE06 edges for the channel, and dielectric-dependent PBE0 edges for the vibrating glass. The channel is two mirrored halves, whose backs are capped with hydrogen and face each other across a gap.", "check_against_measurements": {"summary": "Barriers for holes were compared with 18 photoemission values from three groups, mostly of simple oxides on GaN. A change of insulator within one group's values was 0.63 eV off, against 1.03 eV for predicting no change, but among the metal oxides alone it was hardly better than predicting no change. Barriers for electrons failed the same check (1.6 eV off, no better than no change), and oxynitrides, the interface's own dipole and the other properties are unchecked.", "properties": {"barrier for holes": {"bar": "missed, with an error in a change of 0.63 eV, where 0.5 was allowed and predicting no change gives 1.03", "least_change_taken_as_resolved": "0.65 eV"}}, "failed": {"barrier for electrons": "an error in a change of 1.63 eV, against a bar of 0.50 and 1.60 for predicting no change"}}, "known_limit": "Against 12 measured cases on GaN and SiC, ten of this method's conduction edges were within about 0.8 eV, as often high as low. MgO's was about 3 eV too low, and that of an oxide of Al and Ti 1.5 eV too high. So a change in the barrier for electrons between insulators was no better than predicting none.", "caveats": ["By our own rule, a cell is partly crystallised if its cations' strongest Bragg peak is over half a perfect crystal's. Glassy ones have 0.15 to 0.4 of it, and some lie between.", "The hybrid's gaps of these glasses can miss those of real films by about 2 eV either way. Silica's is 9.9 eV against a measured 8.9 (Afanas'ev and Stesmans, 2000), and MgO's barriers on GaN are 2.3 eV for holes and 0.1 for electrons, against a measured 1.2 and 2.8 (Supardan and colleagues, 2019)."], "quench_ps": 13.8, "partly_crystallised": false, "strongest_bragg_peak_of_the_cations": 0.265, "barriers_ev": {"electrons": 1.143, "holes": 1.194}, "r2scan_gap_at_one_k_point_ev": 2.018, "largest_force_left_ev_angstrom": 0.367, "structure_from_learned_potential": {"lattice_angstrom": [[9.567, 5.524, 0.0], [-9.567, 5.524, 0.0], [0.0, 0.0, 47.386]], "sites_fractional": [["Ga", 0.002, 0.5012, 0.585], ["Ga", 0.1654, 0.8343, 0.592], ["Ga", 0.9975, 0.0018, 0.5933], ["Ga", 0.1699, 0.3374, 0.5935], ["Ga", 0.34, 0.6688, 0.589], ["Ga", 0.3384, 0.1729, 0.594], ["Ga", 0.4991, 0.5044, 0.5912], ["Ga", 0.6672, 0.8341, 0.5923], ["Ga", 0.4969, 0.9975, 0.5925], ["Ga", 0.6682, 0.335, 0.5899], ["Ga", 0.8308, 0.669, 0.5917], ["Ga", 0.8278, 0.1625, 0.5926], ["N", 0.1689, 0.6683, 0.5776], ["N", 0.3313, 0.0031, 0.5792], ["N", 0.1683, 0.1689, 0.5806], ["N", 0.3317, 0.4988, 0.5769], ["N", 0.5045, 0.8377, 0.5773], ["N", 0.502, 0.3381, 0.5782], ["N", 0.6658, 0.6681, 0.5774], ["N", 0.8335, 0.0011, 0.5779], ["N", 0.6635, 0.1648, 0.5786], ["N", 0.8363, 0.5039, 0.5779], ["N", 0.9995, 0.8352, 0.5794], ["N", 0.998, 0.3309, 0.5795], ["Ga", 0.1685, 0.6685, 0.5362], ["Ga", 0.3336, 0.0013, 0.5378], ["Ga", 0.1672, 0.1666, 0.5384], ["Ga", 0.3333, 0.4993, 0.5366], ["Ga", 0.502, 0.8349, 0.5368], ["Ga", 0.4993, 0.3338, 0.5373], ["Ga", 0.666, 0.6671, 0.537], ["Ga", 0.8332, 0.9994, 0.5374], ["Ga", 0.666, 0.1653, 0.5374], ["Ga", 0.8322, 0.5008, 0.5363], ["Ga", 0.9999, 0.834, 0.5378], ["Ga", 0.9999, 0.3308, 0.5371], ["N", 0.0, 0.5, 0.5238], ["N", 0.1667, 0.8333, 0.5238], ["N", 0.0, 0.0, 0.5238], ["N", 0.1667, 0.3333, 0.5238], ["N", 0.3333, 0.6667, 0.5238], ["N", 0.3333, 0.1667, 0.5238], ["N", 0.5, 0.5, 0.5238], ["N", 0.6667, 0.8333, 0.5238], ["N", 0.5, 0.0, 0.5238], ["N", 0.6667, 0.3333, 0.5238], ["N", 0.8333, 0.6667, 0.5238], ["N", 0.8333, 0.1667, 0.5238], ["Ga", 0.0, 0.5, 0.4825], ["Ga", 0.1667, 0.8333, 0.4825], ["Ga", 0.0, 0.0, 0.4825], ["Ga", 0.1667, 0.3333, 0.4825], ["Ga", 0.3333, 0.6667, 0.4825], ["Ga", 0.3333, 0.1667, 0.4825], ["Ga", 0.5, 0.5, 0.4825], ["Ga", 0.6667, 0.8333, 0.4825], ["Ga", 0.5, 0.0, 0.4825], ["Ga", 0.6667, 0.3333, 0.4825], ["Ga", 0.8333, 0.6667, 0.4825], ["Ga", 0.8333, 0.1667, 0.4825], ["N", 0.1667, 0.6667, 0.469], ["N", 0.3333, 1.0, 0.469], ["N", 0.1667, 0.1667, 0.469], ["N", 0.3333, 0.5, 0.469], ["N", 0.5, 0.8333, 0.469], ["N", 0.5, 0.3333, 0.469], ["N", 0.6667, 0.6667, 0.469], ["N", 0.8333, 1.0, 0.469], ["N", 0.6667, 0.1667, 0.469], ["N", 0.8333, 0.5, 0.469], ["N", 0.0, 0.8333, 0.469], ["N", 1.0, 0.3333, 0.469], ["Ga", 0.1667, 0.6667, 0.4277], ["Ga", 0.3333, 1.0, 0.4277], ["Ga", 0.1667, 0.1667, 0.4277], ["Ga", 0.3333, 0.5, 0.4277], ["Ga", 0.5, 0.8333, 0.4277], ["Ga", 0.5, 0.3333, 0.4277], ["Ga", 0.6667, 0.6667, 0.4277], ["Ga", 0.8333, 1.0, 0.4277], ["Ga", 0.6667, 0.1667, 0.4277], ["Ga", 0.8333, 0.5, 0.4277], ["Ga", 0.0, 0.8333, 0.4277], ["Ga", 1.0, 0.3333, 0.4277], ["N", 0.0, 0.5, 0.4142], ["N", 0.1667, 0.8333, 0.4142], ["N", 0.0, 0.0, 0.4142], ["N", 0.1667, 0.3333, 0.4142], ["N", 0.3333, 0.6667, 0.4142], ["N", 0.3333, 0.1667, 0.4142], ["N", 0.5, 0.5, 0.4142], ["N", 0.6667, 0.8333, 0.4142], ["N", 0.5, 0.0, 0.4142], ["N", 0.6667, 0.3333, 0.4142], ["N", 0.8333, 0.6667, 0.4142], ["N", 0.8333, 0.1667, 0.4142], ["Ga", 0.0, 0.5, 0.3729], ["Ga", 0.1667, 0.8333, 0.3729], ["Ga", 0.0, 0.0, 0.3729], ["Ga", 0.1667, 0.3333, 0.3729], ["Ga", 0.3333, 0.6667, 0.3729], ["Ga", 0.3333, 0.1667, 0.3729], ["Ga", 0.5, 0.5, 0.3729], ["Ga", 0.6667, 0.8333, 0.3729], ["Ga", 0.5, 0.0, 0.3729], ["Ga", 0.6667, 0.3333, 0.3729], ["Ga", 0.8333, 0.6667, 0.3729], ["Ga", 0.8333, 0.1667, 0.3729], ["N", 0.1667, 0.6667, 0.3594], ["N", 0.3333, 1.0, 0.3594], ["N", 0.1667, 0.1667, 0.3594], ["N", 0.3333, 0.5, 0.3594], ["N", 0.5, 0.8333, 0.3594], ["N", 0.5, 0.3333, 0.3594], ["N", 0.6667, 0.6667, 0.3594], ["N", 0.8333, 1.0, 0.3594], ["N", 0.6667, 0.1667, 0.3594], ["N", 0.8333, 0.5, 0.3594], ["N", 0.0, 0.8333, 0.3594], ["N", 1.0, 0.3333, 0.3594], ["H", 0.3333, 1.0, 0.3378], ["H", 0.1667, 0.1667, 0.3378], ["H", 0.3333, 0.5, 0.3378], ["H", 0.5, 0.8333, 0.3378], ["H", 0.6667, 0.6667, 0.3378], ["H", 0.6667, 0.1667, 0.3378], ["H", 0.8333, 0.5, 0.3378], ["H", 0.0, 0.8333, 0.3378], ["H", 1.0, 0.3333, 0.3378], ["Ga", 0.9968, 0.4975, 0.0022], ["Ga", 0.1642, 0.8329, 0.0012], ["Ga", 0.992, 0.9935, 0.9989], ["Ga", 0.1619, 0.3316, 0.0015], ["Ga", 0.3265, 0.6636, 0.9992], ["Ga", 0.3315, 0.1692, 0.9995], ["Ga", 0.4964, 0.502, 0.0016], ["Ga", 0.6589, 0.8293, 0.9997], ["Ga", 0.4991, 0.0038, 0.9974], ["Ga", 0.6638, 0.3327, 0.0003], ["Ga", 0.8289, 0.6629, 0.0012], ["Ga", 0.83, 0.1636, 0.9998], ["N", 0.164, 0.6654, 0.0144], ["N", 0.3329, 0.0027, 0.0122], ["N", 0.1604, 0.1615, 0.0129], ["N", 0.3276, 0.4994, 0.0146], ["N", 0.4942, 0.8344, 0.012], ["N", 0.4988, 0.3347, 0.0136], ["N", 0.6638, 0.6666, 0.0145], ["N", 0.8258, 0.9967, 0.0134], ["N", 0.6646, 0.1665, 0.0134], ["N", 0.83, 0.4977, 0.0141], ["N", 0.9969, 0.8296, 0.014], ["N", 0.9949, 0.3294, 0.0138], ["Ga", 0.1671, 0.6667, 0.0551], ["Ga", 0.3343, 0.0009, 0.0541], ["Ga", 0.1657, 0.1653, 0.0543], ["Ga", 0.3326, 0.5004, 0.0552], ["Ga", 0.4993, 0.8339, 0.0539], ["Ga", 0.5001, 0.3336, 0.0548], ["Ga", 0.6665, 0.6671, 0.0552], ["Ga", 0.8324, 0.9995, 0.0544], ["Ga", 0.6664, 0.1663, 0.0544], ["Ga", 0.8327, 0.4997, 0.0551], ["Ga", 0.9998, 0.8331, 0.0548], ["Ga", 0.9992, 0.3323, 0.055], ["N", 0.0, 0.5, 0.0683], ["N", 0.1667, 0.8333, 0.0683], ["N", 0.0, 0.0, 0.0683], ["N", 0.1667, 0.3333, 0.0683], ["N", 0.3333, 0.6667, 0.0683], ["N", 0.3333, 0.1667, 0.0683], ["N", 0.5, 0.5, 0.0683], ["N", 0.6667, 0.8333, 0.0683], ["N", 0.5, 0.0, 0.0683], ["N", 0.6667, 0.3333, 0.0683], ["N", 0.8333, 0.6667, 0.0683], ["N", 0.8333, 0.1667, 0.0683], ["Ga", 0.0, 0.5, 0.1096], ["Ga", 0.1667, 0.8333, 0.1096], ["Ga", 0.0, 0.0, 0.1096], ["Ga", 0.1667, 0.3333, 0.1096], ["Ga", 0.3333, 0.6667, 0.1096], ["Ga", 0.3333, 0.1667, 0.1096], ["Ga", 0.5, 0.5, 0.1096], ["Ga", 0.6667, 0.8333, 0.1096], ["Ga", 0.5, 0.0, 0.1096], ["Ga", 0.6667, 0.3333, 0.1096], ["Ga", 0.8333, 0.6667, 0.1096], ["Ga", 0.8333, 0.1667, 0.1096], ["N", 0.1667, 0.6667, 0.1231], ["N", 0.3333, 1.0, 0.1231], ["N", 0.1667, 0.1667, 0.1231], ["N", 0.3333, 0.5, 0.1231], ["N", 0.5, 0.8333, 0.1231], ["N", 0.5, 0.3333, 0.1231], ["N", 0.6667, 0.6667, 0.1231], ["N", 0.8333, 1.0, 0.1231], ["N", 0.6667, 0.1667, 0.1231], ["N", 0.8333, 0.5, 0.1231], ["N", 0.0, 0.8333, 0.1231], ["N", 1.0, 0.3333, 0.1231], ["Ga", 0.1667, 0.6667, 0.1644], ["Ga", 0.3333, 1.0, 0.1644], ["Ga", 0.1667, 0.1667, 0.1644], ["Ga", 0.3333, 0.5, 0.1644], ["Ga", 0.5, 0.8333, 0.1644], ["Ga", 0.5, 0.3333, 0.1644], ["Ga", 0.6667, 0.6667, 0.1644], ["Ga", 0.8333, 1.0, 0.1644], ["Ga", 0.6667, 0.1667, 0.1644], ["Ga", 0.8333, 0.5, 0.1644], ["Ga", 0.0, 0.8333, 0.1644], ["Ga", 1.0, 0.3333, 0.1644], ["N", 0.0, 0.5, 0.1779], ["N", 0.1667, 0.8333, 0.1779], ["N", 0.0, 0.0, 0.1779], ["N", 0.1667, 0.3333, 0.1779], ["N", 0.3333, 0.6667, 0.1779], ["N", 0.3333, 0.1667, 0.1779], ["N", 0.5, 0.5, 0.1779], ["N", 0.6667, 0.8333, 0.1779], ["N", 0.5, 0.0, 0.1779], ["N", 0.6667, 0.3333, 0.1779], ["N", 0.8333, 0.6667, 0.1779], ["N", 0.8333, 0.1667, 0.1779], ["Ga", 0.0, 0.5, 0.2192], ["Ga", 0.1667, 0.8333, 0.2192], ["Ga", 0.0, 0.0, 0.2192], ["Ga", 0.1667, 0.3333, 0.2192], ["Ga", 0.3333, 0.6667, 0.2192], ["Ga", 0.3333, 0.1667, 0.2192], ["Ga", 0.5, 0.5, 0.2192], ["Ga", 0.6667, 0.8333, 0.2192], ["Ga", 0.5, 0.0, 0.2192], ["Ga", 0.6667, 0.3333, 0.2192], ["Ga", 0.8333, 0.6667, 0.2192], ["Ga", 0.8333, 0.1667, 0.2192], ["N", 0.1667, 0.6667, 0.2327], ["N", 0.3333, 1.0, 0.2327], ["N", 0.1667, 0.1667, 0.2327], ["N", 0.3333, 0.5, 0.2327], ["N", 0.5, 0.8333, 0.2327], ["N", 0.5, 0.3333, 0.2327], ["N", 0.6667, 0.6667, 0.2327], ["N", 0.8333, 1.0, 0.2327], ["N", 0.6667, 0.1667, 0.2327], ["N", 0.8333, 0.5, 0.2327], ["N", 0.0, 0.8333, 0.2327], ["N", 1.0, 0.3333, 0.2327], ["H", 0.3333, 1.0, 0.2543], ["H", 0.1667, 0.1667, 0.2543], ["H", 0.3333, 0.5, 0.2543], ["H", 0.5, 0.8333, 0.2543], ["H", 0.6667, 0.6667, 0.2543], ["H", 0.6667, 0.1667, 0.2543], ["H", 0.8333, 0.5, 0.2543], ["H", 0.0, 0.8333, 0.2543], ["H", 1.0, 0.3333, 0.2543], ["O", 0.1669, 0.3342, 0.9621], ["O", 0.1984, 0.6366, 0.9071], ["Nb", 0.3097, 0.809, 0.65], ["O", 0.8, 0.8006, 0.9131], ["Nb", 0.4458, 0.4561, 0.7889], ["O", 0.9874, 0.3138, 0.8009], ["O", 0.6318, 0.6481, 0.8661], ["O", 0.49, 0.6335, 0.8067], ["O", 0.8229, 0.1649, 0.96], ["O", 0.0144, 0.2402, 0.8797], ["O", 0.3277, 0.8903, 0.6848], ["Nb", 0.094, 0.3903, 0.7675], ["O", 0.2324, 0.6165, 0.6704], ["O", 0.681, 0.3371, 0.9609], ["Nb", 0.3128, 0.3426, 0.9428], ["O", 0.2562, 0.4117, 0.787], ["O", 0.1579, 0.2846, 0.8377], ["O", 0.7958, 0.9674, 0.7317], ["O", 0.6852, 0.3409, 0.6283], ["Nb", 0.1378, 0.9006, 0.8699], ["O", 0.1272, 0.6242, 0.7969], ["O", 0.1752, 0.8188, 0.9624], ["Nb", 0.3494, 0.8522, 0.7253], ["O", 0.7647, 0.7882, 0.8204], ["O", 0.5626, 0.925, 0.8295], ["O", 0.6154, 0.4792, 0.672], ["Nb", 0.8397, 0.0148, 0.654], ["O", 0.439, 0.3148, 0.8106], ["O", 0.8443, 0.5482, 0.8187], ["Nb", 0.8163, 0.8157, 0.8755], ["O", 0.7795, 0.8183, 0.679], ["Al", 0.5162, 0.5014, 0.8878], ["Nb", 0.1571, 0.1994, 0.8726], ["Nb", 0.5485, 0.3023, 0.6544], ["O", 0.1937, 0.7696, 0.8549], ["O", 0.3086, 0.4169, 0.6901], ["Nb", 0.9917, 0.3078, 0.8421], ["O", 0.2555, 0.5309, 0.7403], ["Nb", 0.6185, 0.072, 0.8609], ["O", 0.609, 0.6603, 0.7263], ["Nb", 0.1237, 0.6615, 0.9414], ["O", 0.6493, 0.9701, 0.6838], ["Nb", 0.5802, 0.7678, 0.8355], ["O", 0.0143, 0.998, 0.8725], ["O", 0.5326, 0.0491, 0.9589], ["Al", 0.6304, 0.1086, 0.7013], ["O", 0.9405, 0.7442, 0.8661], ["O", 0.1929, 0.3848, 0.6309], ["O", 0.1603, 0.7983, 0.6301], ["O", 0.4541, 0.9581, 0.6299], ["Nb", 0.0493, 0.6523, 0.8282], ["Al", 0.4247, 0.2393, 0.8446], ["O", 0.6693, 0.0967, 0.9008], ["O", 0.6848, 0.8298, 0.6308], ["Nb", 0.0799, 0.6835, 0.7569], ["O", 0.0341, 0.2428, 0.7436], ["O", 0.4318, 0.9393, 0.8767], ["O", 0.0049, 0.5072, 0.963], ["O", 0.9464, 0.9481, 0.9628], ["O", 0.4658, 0.5108, 0.9636], ["O", 0.4134, 0.5163, 0.9152], ["Nb", 0.6618, 0.6566, 0.654], ["O", 0.2582, 0.0922, 0.854], ["O", 0.6443, 0.4868, 0.9088], ["O", 0.7232, 0.9129, 0.8644], ["O", 0.1835, 0.9037, 0.9046], ["O", 0.3862, 0.2139, 0.6319], ["Nb", 0.3639, 0.7562, 0.8872], ["O", 0.3581, 0.6825, 0.6271], ["O", 0.3183, 0.6591, 0.9599], ["O", 0.1348, 0.7329, 0.72], ["O", 0.4065, 0.3535, 0.8677], ["Al", 0.8035, 0.8047, 0.9499], ["O", 0.6527, 0.5616, 0.7827], ["O", 0.9313, 0.7181, 0.7632], ["O", 0.9752, 0.0082, 0.6316], ["Al", 0.4693, 0.6612, 0.9431], ["O", 0.7899, 0.6501, 0.6293], ["Nb", 0.692, 0.1731, 0.9381], ["O", 0.5512, 0.1877, 0.8504], ["O", 0.9615, 0.6378, 0.9213], ["O", 0.9431, 0.1156, 0.6846], ["O", 0.3487, 0.2176, 0.9615], ["O", 0.8128, 0.1358, 0.6309], ["Nb", 0.8257, 0.6822, 0.7987], ["O", 0.7949, 0.6438, 0.9621], ["O", 0.0038, 0.4896, 0.7529], ["O", 0.5609, 0.1845, 0.6787], ["Nb", 0.4031, 0.5382, 0.7213], ["O", 0.49, 0.5318, 0.6298], ["O", 0.4562, 0.7624, 0.7214], ["Nb", 0.7804, 0.4954, 0.932], ["O", 0.7905, 0.2147, 0.7151], ["O", 0.7986, 0.3519, 0.9164], ["Al", 0.898, 0.1471, 0.7193], ["O", 0.7984, 0.183, 0.8443], ["O", 0.6393, 0.7871, 0.9605], ["Nb", 0.6648, 0.833, 0.7092], ["O", 0.5041, 0.6573, 0.6761], ["O", 0.2778, 0.8285, 0.7624], ["O", 0.0343, 0.8027, 0.8137], ["O", 0.4884, 0.7798, 0.9144], ["O", 0.2272, 0.2371, 0.9098], ["O", 0.4093, 0.672, 0.858], ["Nb", 0.317, 0.5219, 0.6562], ["O", 0.0239, 0.4824, 0.8501], ["O", 0.4941, 0.0311, 0.7269], ["O", 0.4256, 0.4245, 0.7481]]}, "structure_after_r2scan": {"lattice_angstrom": [[9.567, 5.524, 0.0], [-9.567, 5.524, 0.0], [0.0, 0.0, 47.386]], "sites_fractional": [["Ga", 0.0022, 0.5011, 0.5858], ["Ga", 0.1663, 0.8343, 0.5926], ["Ga", 0.9991, 0.002, 0.5934], ["Ga", 0.1708, 0.3384, 0.5939], ["Ga", 0.3401, 0.6692, 0.5897], ["Ga", 0.3388, 0.1728, 0.5944], ["Ga", 0.4996, 0.5046, 0.5912], ["Ga", 0.6682, 0.8341, 0.5924], ["Ga", 0.4969, 0.9971, 0.5934], ["Ga", 0.6684, 0.3341, 0.5906], ["Ga", 0.8313, 0.6685, 0.5919], ["Ga", 0.828, 0.1618, 0.5931], ["N", 0.1692, 0.6684, 0.5779], ["N", 0.3319, 0.003, 0.5795], ["N", 0.1693, 0.1698, 0.5807], ["N", 0.3324, 0.4999, 0.5772], ["N", 0.505, 0.8379, 0.5777], ["N", 0.5028, 0.338, 0.5785], ["N", 0.6668, 0.6684, 0.5775], ["N", 0.8347, 0.0011, 0.5781], ["N", 0.664, 0.1644, 0.579], ["N", 0.8358, 0.5029, 0.5782], ["N", 0.0003, 0.835, 0.5796], ["N", 0.9983, 0.3307, 0.5798], ["Ga", 0.1685, 0.6686, 0.5365], ["Ga", 0.3337, 0.0012, 0.5381], ["Ga", 0.1674, 0.1669, 0.5386], ["Ga", 0.3333, 0.4996, 0.5368], ["Ga", 0.502, 0.835, 0.5372], ["Ga", 0.4995, 0.3338, 0.5375], ["Ga", 0.6662, 0.6672, 0.5371], ["Ga", 0.8333, 0.9995, 0.5376], ["Ga", 0.6659, 0.1652, 0.5377], ["Ga", 0.8322, 0.5007, 0.5366], ["Ga", 0.0, 0.8341, 0.538], ["Ga", 0.9998, 0.3307, 0.5373], ["N", 0.0, 0.5, 0.5238], ["N", 0.1667, 0.8333, 0.5238], ["N", 0.0, 0.0, 0.5238], ["N", 0.1667, 0.3333, 0.5238], ["N", 0.3333, 0.6667, 0.5238], ["N", 0.3333, 0.1667, 0.5238], ["N", 0.5, 0.5, 0.5238], ["N", 0.6667, 0.8333, 0.5238], ["N", 0.5, 0.0, 0.5238], ["N", 0.6667, 0.3333, 0.5238], ["N", 0.8333, 0.6667, 0.5238], ["N", 0.8333, 0.1667, 0.5238], ["Ga", 0.0, 0.5, 0.4825], ["Ga", 0.1667, 0.8333, 0.4825], ["Ga", 0.0, 0.0, 0.4825], ["Ga", 0.1667, 0.3333, 0.4825], ["Ga", 0.3333, 0.6667, 0.4825], ["Ga", 0.3333, 0.1667, 0.4825], ["Ga", 0.5, 0.5, 0.4825], ["Ga", 0.6667, 0.8333, 0.4825], ["Ga", 0.5, 0.0, 0.4825], ["Ga", 0.6667, 0.3333, 0.4825], ["Ga", 0.8333, 0.6667, 0.4825], ["Ga", 0.8333, 0.1667, 0.4825], ["N", 0.1667, 0.6667, 0.469], ["N", 0.3333, 1.0, 0.469], ["N", 0.1667, 0.1667, 0.469], ["N", 0.3333, 0.5, 0.469], ["N", 0.5, 0.8333, 0.469], ["N", 0.5, 0.3333, 0.469], ["N", 0.6667, 0.6667, 0.469], ["N", 0.8333, 1.0, 0.469], ["N", 0.6667, 0.1667, 0.469], ["N", 0.8333, 0.5, 0.469], ["N", 0.0, 0.8333, 0.469], ["N", 1.0, 0.3333, 0.469], ["Ga", 0.1667, 0.6667, 0.4277], ["Ga", 0.3333, 1.0, 0.4277], ["Ga", 0.1667, 0.1667, 0.4277], ["Ga", 0.3333, 0.5, 0.4277], ["Ga", 0.5, 0.8333, 0.4277], ["Ga", 0.5, 0.3333, 0.4277], ["Ga", 0.6667, 0.6667, 0.4277], ["Ga", 0.8333, 1.0, 0.4277], ["Ga", 0.6667, 0.1667, 0.4277], ["Ga", 0.8333, 0.5, 0.4277], ["Ga", 0.0, 0.8333, 0.4277], ["Ga", 1.0, 0.3333, 0.4277], ["N", 0.0, 0.5, 0.4142], ["N", 0.1667, 0.8333, 0.4142], ["N", 0.0, 0.0, 0.4142], ["N", 0.1667, 0.3333, 0.4142], ["N", 0.3333, 0.6667, 0.4142], ["N", 0.3333, 0.1667, 0.4142], ["N", 0.5, 0.5, 0.4142], ["N", 0.6667, 0.8333, 0.4142], ["N", 0.5, 0.0, 0.4142], ["N", 0.6667, 0.3333, 0.4142], ["N", 0.8333, 0.6667, 0.4142], ["N", 0.8333, 0.1667, 0.4142], ["Ga", 0.0, 0.5, 0.3729], ["Ga", 0.1667, 0.8333, 0.3729], ["Ga", 0.0, 0.0, 0.3729], ["Ga", 0.1667, 0.3333, 0.3729], ["Ga", 0.3333, 0.6667, 0.3729], ["Ga", 0.3333, 0.1667, 0.3729], ["Ga", 0.5, 0.5, 0.3729], ["Ga", 0.6667, 0.8333, 0.3729], ["Ga", 0.5, 0.0, 0.3729], ["Ga", 0.6667, 0.3333, 0.3729], ["Ga", 0.8333, 0.6667, 0.3729], ["Ga", 0.8333, 0.1667, 0.3729], ["N", 0.1667, 0.6667, 0.3594], ["N", 0.3333, 1.0, 0.3594], ["N", 0.1667, 0.1667, 0.3594], ["N", 0.3333, 0.5, 0.3594], ["N", 0.5, 0.8333, 0.3594], ["N", 0.5, 0.3333, 0.3594], ["N", 0.6667, 0.6667, 0.3594], ["N", 0.8333, 1.0, 0.3594], ["N", 0.6667, 0.1667, 0.3594], ["N", 0.8333, 0.5, 0.3594], ["N", 0.0, 0.8333, 0.3594], ["N", 1.0, 0.3333, 0.3594], ["H", 0.3333, 1.0, 0.3378], ["H", 0.1667, 0.1667, 0.3378], ["H", 0.3333, 0.5, 0.3378], ["H", 0.5, 0.8333, 0.3378], ["H", 0.6667, 0.6667, 0.3378], ["H", 0.6667, 0.1667, 0.3378], ["H", 0.8333, 0.5, 0.3378], ["H", 0.0, 0.8333, 0.3378], ["H", 1.0, 0.3333, 0.3378], ["Ga", 0.0003, 0.5008, 0.0007], ["Ga", 0.166, 0.8324, 0.0007], ["Ga", 0.9939, 0.9936, 0.9989], ["Ga", 0.1646, 0.3328, 0.0011], ["Ga", 0.3288, 0.6647, 0.9987], ["Ga", 0.334, 0.171, 1.0], ["Ga", 0.4986, 0.5034, 0.0021], ["Ga", 0.6622, 0.8308, 0.999], ["Ga", 0.5004, 0.004, 0.9982], ["Ga", 0.6661, 0.3332, 0.0007], ["Ga", 0.8311, 0.663, 0.0011], ["Ga", 0.8316, 0.1642, 0.0002], ["N", 0.1665, 0.6661, 0.0142], ["N", 0.3339, 0.0031, 0.0124], ["N", 0.162, 0.1625, 0.0129], ["N", 0.3291, 0.5004, 0.0146], ["N", 0.4973, 0.8348, 0.0119], ["N", 0.5017, 0.3365, 0.014], ["N", 0.6667, 0.6685, 0.0144], ["N", 0.8282, 0.9975, 0.0133], ["N", 0.6664, 0.1671, 0.0138], ["N", 0.8331, 0.4984, 0.014], ["N", 0.9992, 0.8298, 0.0139], ["N", 0.9974, 0.3319, 0.0131], ["Ga", 0.1672, 0.6666, 0.0548], ["Ga", 0.334, 0.0006, 0.0542], ["Ga", 0.1657, 0.1656, 0.0543], ["Ga", 0.3325, 0.5006, 0.0551], ["Ga", 0.4997, 0.8337, 0.0538], ["Ga", 0.5005, 0.3339, 0.055], ["Ga", 0.667, 0.6675, 0.0551], ["Ga", 0.8325, 0.9993, 0.0544], ["Ga", 0.6666, 0.1664, 0.0547], ["Ga", 0.8334, 0.5, 0.055], ["Ga", 0.0, 0.833, 0.0547], ["Ga", 0.9995, 0.3331, 0.0547], ["N", 0.0, 0.5, 0.0683], ["N", 0.1667, 0.8333, 0.0683], ["N", 0.0, 0.0, 0.0683], ["N", 0.1667, 0.3333, 0.0683], ["N", 0.3333, 0.6667, 0.0683], ["N", 0.3333, 0.1667, 0.0683], ["N", 0.5, 0.5, 0.0683], ["N", 0.6667, 0.8333, 0.0683], ["N", 0.5, 0.0, 0.0683], ["N", 0.6667, 0.3333, 0.0683], ["N", 0.8333, 0.6667, 0.0683], ["N", 0.8333, 0.1667, 0.0683], ["Ga", 0.0, 0.5, 0.1096], ["Ga", 0.1667, 0.8333, 0.1096], ["Ga", 0.0, 0.0, 0.1096], ["Ga", 0.1667, 0.3333, 0.1096], ["Ga", 0.3333, 0.6667, 0.1096], ["Ga", 0.3333, 0.1667, 0.1096], ["Ga", 0.5, 0.5, 0.1096], ["Ga", 0.6667, 0.8333, 0.1096], ["Ga", 0.5, 0.0, 0.1096], ["Ga", 0.6667, 0.3333, 0.1096], ["Ga", 0.8333, 0.6667, 0.1096], ["Ga", 0.8333, 0.1667, 0.1096], ["N", 0.1667, 0.6667, 0.1231], ["N", 0.3333, 1.0, 0.1231], ["N", 0.1667, 0.1667, 0.1231], ["N", 0.3333, 0.5, 0.1231], ["N", 0.5, 0.8333, 0.1231], ["N", 0.5, 0.3333, 0.1231], ["N", 0.6667, 0.6667, 0.1231], ["N", 0.8333, 1.0, 0.1231], ["N", 0.6667, 0.1667, 0.1231], ["N", 0.8333, 0.5, 0.1231], ["N", 0.0, 0.8333, 0.1231], ["N", 1.0, 0.3333, 0.1231], ["Ga", 0.1667, 0.6667, 0.1644], ["Ga", 0.3333, 1.0, 0.1644], ["Ga", 0.1667, 0.1667, 0.1644], ["Ga", 0.3333, 0.5, 0.1644], ["Ga", 0.5, 0.8333, 0.1644], ["Ga", 0.5, 0.3333, 0.1644], ["Ga", 0.6667, 0.6667, 0.1644], ["Ga", 0.8333, 1.0, 0.1644], ["Ga", 0.6667, 0.1667, 0.1644], ["Ga", 0.8333, 0.5, 0.1644], ["Ga", 0.0, 0.8333, 0.1644], ["Ga", 1.0, 0.3333, 0.1644], ["N", 0.0, 0.5, 0.1779], ["N", 0.1667, 0.8333, 0.1779], ["N", 0.0, 0.0, 0.1779], ["N", 0.1667, 0.3333, 0.1779], ["N", 0.3333, 0.6667, 0.1779], ["N", 0.3333, 0.1667, 0.1779], ["N", 0.5, 0.5, 0.1779], ["N", 0.6667, 0.8333, 0.1779], ["N", 0.5, 0.0, 0.1779], ["N", 0.6667, 0.3333, 0.1779], ["N", 0.8333, 0.6667, 0.1779], ["N", 0.8333, 0.1667, 0.1779], ["Ga", 0.0, 0.5, 0.2192], ["Ga", 0.1667, 0.8333, 0.2192], ["Ga", 0.0, 0.0, 0.2192], ["Ga", 0.1667, 0.3333, 0.2192], ["Ga", 0.3333, 0.6667, 0.2192], ["Ga", 0.3333, 0.1667, 0.2192], ["Ga", 0.5, 0.5, 0.2192], ["Ga", 0.6667, 0.8333, 0.2192], ["Ga", 0.5, 0.0, 0.2192], ["Ga", 0.6667, 0.3333, 0.2192], ["Ga", 0.8333, 0.6667, 0.2192], ["Ga", 0.8333, 0.1667, 0.2192], ["N", 0.1667, 0.6667, 0.2327], ["N", 0.3333, 1.0, 0.2327], ["N", 0.1667, 0.1667, 0.2327], ["N", 0.3333, 0.5, 0.2327], ["N", 0.5, 0.8333, 0.2327], ["N", 0.5, 0.3333, 0.2327], ["N", 0.6667, 0.6667, 0.2327], ["N", 0.8333, 1.0, 0.2327], ["N", 0.6667, 0.1667, 0.2327], ["N", 0.8333, 0.5, 0.2327], ["N", 0.0, 0.8333, 0.2327], ["N", 1.0, 0.3333, 0.2327], ["H", 0.3333, 1.0, 0.2543], ["H", 0.1667, 0.1667, 0.2543], ["H", 0.3333, 0.5, 0.2543], ["H", 0.5, 0.8333, 0.2543], ["H", 0.6667, 0.6667, 0.2543], ["H", 0.6667, 0.1667, 0.2543], ["H", 0.8333, 0.5, 0.2543], ["H", 0.0, 0.8333, 0.2543], ["H", 1.0, 0.3333, 0.2543], ["O", 0.1753, 0.3377, 0.9618], ["O", 0.2097, 0.6158, 0.9066], ["Nb", 0.3118, 0.8129, 0.651], ["O", 0.8136, 0.7861, 0.9127], ["Nb", 0.4312, 0.4316, 0.7898], ["O", 0.9749, 0.2798, 0.8018], ["O", 0.6605, 0.636, 0.8652], ["O", 0.4952, 0.6094, 0.8098], ["O", 0.8229, 0.1613, 0.9605], ["O", 0.0147, 0.2058, 0.8813], ["O", 0.3195, 0.8835, 0.6861], ["Nb", 0.0842, 0.3805, 0.7693], ["O", 0.2335, 0.6176, 0.6712], ["O", 0.6863, 0.3349, 0.9616], ["Nb", 0.3246, 0.3496, 0.9431], ["O", 0.2464, 0.3962, 0.7892], ["O", 0.1505, 0.2423, 0.8383], ["O", 0.7832, 0.958, 0.7315], ["O", 0.682, 0.335, 0.6291], ["Nb", 0.1884, 0.8882, 0.8714], ["O", 0.1269, 0.5743, 0.7983], ["O", 0.1753, 0.8142, 0.9623], ["Nb", 0.3427, 0.8444, 0.7277], ["O", 0.7675, 0.7607, 0.8133], ["O", 0.5764, 0.8988, 0.8374], ["O", 0.6116, 0.4755, 0.6721], ["Nb", 0.8418, 0.0085, 0.6536], ["O", 0.4227, 0.2862, 0.8101], ["O", 0.8456, 0.5238, 0.8199], ["Nb", 0.856, 0.7981, 0.8756], ["O", 0.7762, 0.8138, 0.6791], ["Al", 0.5232, 0.5012, 0.8872], ["Nb", 0.1611, 0.1754, 0.875], ["Nb", 0.5446, 0.297, 0.6549], ["O", 0.2037, 0.7354, 0.8532], ["O", 0.3066, 0.4184, 0.6904], ["Nb", 0.9903, 0.2734, 0.8419], ["O", 0.2478, 0.5199, 0.7432], ["Nb", 0.613, 0.0647, 0.8625], ["O", 0.5967, 0.6536, 0.7278], ["Nb", 0.1316, 0.6683, 0.9381], ["O", 0.6319, 0.9596, 0.6853], ["Nb", 0.6073, 0.7462, 0.8368], ["O", 0.0528, 0.9724, 0.8808], ["O", 0.5328, 0.0486, 0.96], ["Al", 0.6199, 0.1013, 0.7028], ["O", 0.9877, 0.7446, 0.8593], ["O", 0.1935, 0.3866, 0.6312], ["O", 0.1623, 0.8009, 0.6308], ["O", 0.4571, 0.9638, 0.6311], ["Nb", 0.0479, 0.6189, 0.8276], ["Al", 0.4321, 0.2351, 0.8447], ["O", 0.6559, 0.083, 0.9016], ["O", 0.687, 0.8299, 0.6309], ["Nb", 0.0787, 0.6765, 0.7616], ["O", 0.0236, 0.2359, 0.7443], ["O", 0.4104, 0.9262, 0.8737], ["O", 0.0101, 0.5192, 0.9616], ["O", 0.9489, 0.9455, 0.9629], ["O", 0.4715, 0.5176, 0.9642], ["O", 0.4269, 0.5232, 0.9153], ["Nb", 0.6612, 0.652, 0.6539], ["O", 0.2798, 0.0799, 0.8563], ["O", 0.6432, 0.4791, 0.91], ["O", 0.7892, 0.8996, 0.8588], ["O", 0.2001, 0.8531, 0.9073], ["O", 0.3828, 0.2116, 0.6324], ["Nb", 0.3663, 0.7377, 0.8849], ["O", 0.3599, 0.686, 0.6277], ["O", 0.3254, 0.6652, 0.9596], ["O", 0.1332, 0.7392, 0.7248], ["O", 0.4177, 0.3524, 0.867], ["Al", 0.8092, 0.8016, 0.9491], ["O", 0.6375, 0.5134, 0.7826], ["O", 0.9045, 0.6797, 0.7591], ["O", 0.9807, 0.0064, 0.632], ["Al", 0.4754, 0.6675, 0.9424], ["O", 0.7919, 0.6484, 0.6295], ["Nb", 0.6913, 0.1691, 0.939], ["O", 0.5623, 0.1896, 0.8505], ["O", 0.9609, 0.6292, 0.9186], ["O", 0.9336, 0.1069, 0.6852], ["O", 0.3593, 0.2256, 0.9624], ["O", 0.8141, 0.1315, 0.6313], ["Nb", 0.8126, 0.6384, 0.7946], ["O", 0.8001, 0.6412, 0.9621], ["O", 0.9978, 0.4824, 0.7544], ["O", 0.5529, 0.1815, 0.6804], ["Nb", 0.3936, 0.5291, 0.7232], ["O", 0.4911, 0.5327, 0.6295], ["O", 0.4432, 0.7492, 0.7214], ["Nb", 0.784, 0.491, 0.9322], ["O", 0.781, 0.2068, 0.7162], ["O", 0.797, 0.3434, 0.9166], ["Al", 0.8881, 0.139, 0.7199], ["O", 0.7961, 0.1557, 0.8477], ["O", 0.6467, 0.7899, 0.9596], ["Nb", 0.6537, 0.8243, 0.7086], ["O", 0.5064, 0.6595, 0.6752], ["O", 0.2841, 0.8105, 0.7657], ["O", 0.0495, 0.7554, 0.802], ["O", 0.4897, 0.7866, 0.9136], ["O", 0.2482, 0.24, 0.9103], ["O", 0.4371, 0.6489, 0.8624], ["Nb", 0.3182, 0.5246, 0.6566], ["O", 0.0296, 0.4506, 0.8498], ["O", 0.4856, 0.0246, 0.7291], ["O", 0.4121, 0.4097, 0.7488]]}, "definitions": "The barrier for holes is the channel's valence edge less the insulator's, and that for electrons is the insulator's conduction edge less the channel's. By our own rule, the glass's valence edge passes over one filled level for every 20 anions, which in oxides usually puts it 0.2 to 0.7 eV under the highest, and with nitrogen can put it further. Its conduction edge passes over up to as many empty levels that are spread over fewer than ten atoms.", "run_times": ["r²SCAN and HSE06 on the channel's crystal (4 atoms): 11 s on 16 vCPUs (Intel Xeon).", "melt, quench and vibrations of the glass with PET-MAD, 6 runs (99 atoms): 1,536 to 2,650 s each on 4 vCPUs (AMD EPYC).", "r²SCAN relaxation of the glass in the DFT code, 6 runs (99 atoms): 315 to 1,066 s each on 16 vCPUs (AMD EPYC, Intel Xeon).", "levels of the glass in the DFT code, once with HSE06 and twice with dielectric-dependent PBE0, 6 runs (99 atoms): 378 to 609 s each on 16 vCPUs (AMD EPYC, Intel Xeon).", "melt and quench of the insulator on the channel with PET-MAD, 10 runs (276 atoms): 910 to 1,704 s each on 16 vCPUs (AMD EPYC, Intel Xeon).", "r²SCAN relaxation of the stack in the DFT code, 10 runs (366 atoms): 404 to 1,589 s each on 16 vCPUs (AMD EPYC, Intel Xeon)."]}